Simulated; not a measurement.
{"formula": "C34H24N6O10Zn2", "space_group": "P-1", "property": "spin–orbit splittings at the band edges", "method": {"name": "r²SCAN with spin–orbit coupling", "program": "dft", "known_error": "In our tests on 11 semiconductors with no atom heavier than tellurium, r²SCAN's split-off energies were typically 5% under the measured ones (in Carrier and Wei, arXiv:cond-mat/0403409), while its gaps are usually too narrow, and its spin splittings have had only one test against measurement (Sakano et al., arXiv:1205.3005)."}, "notes": ["The bands, and so the gap, were made self-consistent with spin–orbit coupling, with no atom moved.", "The crystal has an inversion, which with time reversal keeps every level twofold, so no band's spins are split.", "Coordinates of k are in the reciprocal axes of the conventional cell.", "The remaining notes are on the crystal's structure and ground state.", "The gap in r²SCAN+rVV10 is typically 20 to 30% too narrow, by our tests."], "structure": {"cell": {"a": 7.908, "b": 9.066, "c": 11.664, "alpha": 66.4, "beta": 84.01, "gamma": 77.38}, "sites": [["N", "2i", 0.246, 0.4636, 0.0128], ["N", "2i", 0.2411, 0.715, 0.3054], ["N", "2i", 0.2611, 0.2806, 0.6799], ["H", "2i", 0.0336, 0.8025, 0.5349], ["H", "2i", 0.0667, 0.1511, 0.0266], ["H", "2i", 0.1031, 0.7383, 0.4265], ["H", "2i", 0.0728, 0.3437, 0.3038], ["H", "2i", 0.1515, 0.5027, 0.3496], ["H", "2i", 0.1739, 0.1521, 0.8558], ["H", "2i", 0.3353, 0.6007, 0.7983], ["H", "2i", 0.345, 0.4247, 0.5061], ["H", "2i", 0.3347, 0.93, 0.2452], ["H", "2i", 0.3338, 0.7244, 0.971], ["H", "2i", 0.3948, 0.6396, 0.5755], ["H", "2i", 0.3927, 0.9472, 0.0264], ["Zn", "2i", 0.2191, 0.1112, 0.6156], ["C", "2i", 0.0447, 0.8863, 0.7383], ["C", "2i", 0.0621, 0.2324, 0.1753], ["C", "2i", 0.1086, 0.2361, 0.056], ["C", "2i", 0.1098, 0.3449, 0.2119], ["C", "2i", 0.2017, 0.3543, 0.9771], ["C", "2i", 0.2005, 0.4607, 0.1269], ["C", "2i", 0.2077, 0.5973, 0.275], ["C", "2i", 0.2241, 0.2617, 0.799], ["C", "2i", 0.2482, 0.374, 0.8465], ["C", "2i", 0.2413, 0.5925, 0.1564], ["C", "2i", 0.3142, 0.5111, 0.7646], ["C", "2i", 0.3208, 0.4139, 0.6019], ["C", "2i", 0.3086, 0.8364, 0.2174], ["C", "2i", 0.309, 0.7218, 0.0648], ["C", "2i", 0.3487, 0.5318, 0.6412], ["C", "2i", 0.3423, 0.8447, 0.096], ["C", "2i", 0.4718, 0.0731, 0.4371], ["O", "2i", -0.0025, 0.2512, 0.5165], ["O", "2i", 0.0849, 0.8885, 0.6305], ["O", "2i", 0.0921, 0.9822, 0.7777], ["O", "2i", 0.3441, 0.1805, 0.4429], ["O", "2i", 0.4426, 0.9273, 0.6593]], "relaxed_in": "r²SCAN+rVV10", "starting_structure": "a measured one from the Crystallography Open Database"}, "values": {"r²SCAN_gap_without_the_coupling_eV": 2.76, "r²SCAN_gap_with_the_coupling_eV": 2.76, "valence_top_at": "zone-boundary point k = (0.5, 0, 0)", "conduction_bottom_at": "Γ", "valence_spin_splitting_meV": 0, "valence_spin_splitting_coefficient_α_eV_Å": 0, "conduction_spin_splitting_meV": 0, "conduction_spin_splitting_coefficient_α_eV_Å": 0}, "ground_state": {"method": "r²SCAN+rVV10", "program": "dft", "energy_above_hull_meV_per_atom": 199, "magnetic_order": "none"}, "notes_on_the_results": {"notes": ["Without the coupling, neither edge is a threefold level that lies clear of the other bands, so no split-off energy is given.", "The remaining notes are on the crystal's structure and ground state.", "Its volume ends 6% smaller than in the measured structure from which it began. The calculation leaves out thermal and zero-point expansion."]}, "run_times": {"this_property": ["r²SCAN single point, 2 runs (76 atoms): 11 s (18 k-points) and 25 s (60 k-points) on 16 vCPUs (AMD EPYC).", "r²SCAN single point with band energies, 3 runs (76 atoms, 18 k-points): from 13 s (bands at 15 k-points) to 39 s (bands at 95 k-points) on 16 vCPUs (AMD EPYC), summing to 85 s.", "r²SCAN+SOC single point with band energies (76 atoms, 18 k-points, with a search for the band edges over many further k-points): 43 s on 16 vCPUs (AMD EPYC).", "Together these used 44 vCPU-minutes."]}}